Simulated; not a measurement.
{"material": "amorphous SiO₂/largely crystalline HfO₂ with an oxide layer of 50% Al and 50% Ta, at 10.9×10¹⁴ cations/cm²", "family": "thinner and thicker dipole layers between amorphous silica and largely crystalline hafnia", "design": {"dopant": "Ta", "codopant": "Al", "share": 50, "cations": 12}, "added_cations_1e14_per_cm2": {"Al": 5.44, "Ta": 5.44}, "method": "Learned potentials made this structure. NEP89 quenched the two films, and PET-MAD relaxed them, and then, with every mass set to 25 u, melted the middle of the stack at 5000 K, held it at 3200 K for 4.5 ps, cooled it to 1400 K in 9 ps and then to 100 K, and relaxed it. r²SCAN at 500 eV (PAW, Γ point, dipole correction) then relaxed it for up to 12 steps, towards 0.12 eV/Å. Atoms tagged 0 stayed where the potentials put them, and those tagged 2 moved as one body. The undoped stacks' and crystalline oxides' values were calculated beforehand in the DFT code, with the same PAW files. A threshold shift is the vacuum step of a blank, which is the same stack with a layer of HfO₂, less this stack's. The blank's layer has as many cations as this one. What HSE06 adds to the blank is taken from a blank with eight. No cell was tested for whether bonds still join the silica to the hafnia.", "check_against_measurements": "At this dose the method failed its check. With La, Al and Y, mean shifts from the blank were 0.37 V off, where predicting no shift gives 0.29, though the three came out in the measured order. From the stack with no layer, which wasn't the check's zero, they were 0.20 V off. The measured values were interpolated or scaled from other doses, and the other elements and quantities are unchecked at this one. Measured with Al alone, in other stacks: +40 mV for each 10¹⁴/cm² (Suarez-Segovia et al., IEEE Electron Device Letters), and +0.12 V for 0.56 nm of its oxide (Zheng et al., IEEE Transactions on Electron Devices, 2022). Measured with Ta alone, in other stacks: about +0.1 V from a cap of unknown dose (Sato et al., VLSI Symposium 2008).", "limits": "There is no silicon channel, gate metal or fixed charge, and the layer was put at the interface by hand. The potentials have no explicit long-range electrostatics. PET-MAD's energies favour large dipoles more than r²SCAN's do, so it probably exaggerates differences between layers. The slab's free faces can set its gap. The melt's height is fixed by an assumed volume for each oxide, which the added thickness mostly repeats.", "note": "This is one small glass. Its step scatters from glass to glass by 0.6 to 1.2 V, depending on the layer, so only the mean of many is a prediction. A state's shares are as the DFT code divides it among the atoms, and another division would give other shares.", "zero_of_the_shifts": "The blank only adds HfO₂ to HfO₂, which should shift nothing, yet its vacuum step lies 0.41 ± 0.05 V from that of the stack with no layer, for an unknown cause. So the zero of these shifts is unsure by about that much, and those from the blank were mostly more negative than the measured ones.", "threshold_shift_of_all_cells_V": {"mean": 0.024, "standard_error": 0.073, "cells": 128, "mean_from_the_stack_with_no_layer": 0.434}, "r2SCAN": {"vacuum_step_hafnia_less_silica_eV": -2.295, "slab_gap_eV": 3.417, "highest_filled_state_shares": {"O": 0.94, "Si": 0.01, "Hf": 0.0, "Ta": 0.01, "Al": 0.04}, "lowest_empty_state_shares": {"O": 0.32, "Si": 0.0, "Hf": 0.09, "Ta": 0.59, "Al": 0.0}, "threshold_shift_V": 0.502, "largest_force_left_eV_per_angstrom": 0.077, "dopants": {"Al": {"effective_coordination_number": 4.12, "oxygen_bond_angstrom": 1.79, "share_of_its_oxygens_on_Si": 0.33, "share_of_its_oxygens_on_Hf": 0.29}, "Ta": {"effective_coordination_number": 4.9, "oxygen_bond_angstrom": 1.938, "share_of_its_oxygens_on_Si": 0.15, "share_of_its_oxygens_on_Hf": 0.42}}, "Si_O_Si_bridges": 44, "oxygens_on_one_Si": 8, "O_O_bonds": 0}, "structure_from_the_learned_potentials": {"cell_angstrom": [10.5, 10.5, 31.0], "elements": "O O O O O O Si Si Si O O O Si O Si Si Si Si O O O O O Si O O O Si O O Si O O O Si O O O Si O O Si O O O O O Si Si O Si O O O O O Si O O Si O Si O Si Si Si O O Si O O O O Hf Hf O Hf Hf O O Hf O O O Hf O O O O O O O Hf O Hf O O O O O Hf Hf O O O Hf Hf Hf O Hf O Hf O O O Hf O Hf O O O O O Hf O O O O O Hf O O Hf O Hf O O O Hf O O Hf Hf O O O O Ta O O O O Al Al O O O Ta Al O O Al O O Al Al Ta O Ta O O Ta O O Ta O O O O O", "tags": "110011000000110100011000011101011011011011000001000010111000010101010111122221121222212121222121212221222112111121121212212111122212111111112212111111111111111111111111111111111111", "positions_angstrom": [[1.038, 6.672, 11.668], [3.363, 4.957, 10.944], [2.245, 6.961, 6.268], [9.739, 0.756, 5.481], [2.629, 2.534, 11.452], [6.485, 10.052, 10.746], [4.377, 3.445, 7.049], [8.325, 4.834, 6.83], [2.793, 5.748, 7.196], [3.972, 4.904, 6.417], [1.731, 2.239, 9.119], [9.006, 8.667, 5.809], [3.903, 1.469, 11.56], [3.514, 7.475, 10.92], [6.05, 4.673, 9.057], [7.546, 0.128, 11.817], [5.438, 9.182, 6.885], [8.047, 7.608, 6.606], [8.058, 1.578, 7.252], [1.268, 3.828, 13.165], [0.853, 10.42, 12.71], [2.16, 9.079, 8.018], [0.265, 2.458, 7.058], [9.608, 6.411, 8.84], [4.755, 3.789, 8.609], [6.82, 3.855, 10.251], [2.578, 8.599, 12.972], [0.023, 0.0, 11.325], [3.973, 8.956, 6.21], [9.501, 5.335, 12.756], [6.451, 1.424, 7.13], [7.67, 1.707, 11.58], [1.749, 7.376, 15.235], [10.213, 9.863, 7.688], [10.413, 5.483, 11.479], [0.566, 4.174, 10.683], [1.187, 9.284, 5.611], [5.51, 6.04, 9.724], [2.695, 6.178, 14.886], [9.506, 5.06, 7.942], [9.387, 6.094, 10.37], [2.47, 7.249, 12.132], [5.422, 9.258, 8.528], [1.712, 4.614, 7.668], [3.032, 2.526, 6.935], [6.487, 8.022, 6.479], [5.645, 2.652, 6.418], [3.904, 6.17, 10.018], [9.346, 2.083, 6.392], [3.34, 6.514, 8.509], [2.411, 8.58, 6.483], [6.914, 4.845, 7.676], [7.055, 10.217, 13.341], [8.411, 7.38, 8.215], [0.628, 9.564, 10.143], [0.086, 1.576, 10.963], [1.19, 2.685, 10.589], [0.404, 7.352, 8.612], [8.251, 6.157, 5.893], [1.647, 2.975, 7.69], [6.047, 0.08, 6.326], [2.289, 10.119, 13.38], [5.942, 1.275, 8.663], [6.716, 3.024, 11.66], [10.173, 9.781, 6.067], [5.474, 10.5, 9.563], [8.738, 3.546, 5.908], [4.091, 0.498, 10.276], [0.667, 8.96, 8.632], [5.191, 2.401, 11.792], [9.014, 10.003, 11.597], [3.495, 0.559, 12.83], [5.626, 7.06, 21.514], [2.069, 4.47, 23.986], [9.066, 4.464, 23.993], [0.318, 0.328, 23.695], [0.323, 7.053, 25.088], [5.589, 5.778, 19.983], [5.524, 9.596, 21.816], [7.321, 5.579, 23.708], [7.354, 8.324, 21.296], [7.321, 0.33, 23.702], [5.572, 5.909, 25.519], [0.302, 3.05, 23.504], [3.819, 1.8, 25.088], [6.76, 8.25, 15.952], [2.068, 0.66, 25.505], [5.598, 4.346, 21.825], [5.566, 3.098, 25.472], [1.164, 3.36, 19.561], [2.078, 8.353, 25.451], [3.837, 8.302, 23.499], [0.314, 1.801, 25.087], [0.682, 6.247, 20.529], [3.828, 7.055, 25.087], [4.422, 0.958, 18.035], [9.073, 8.35, 25.465], [2.155, 6.867, 17.961], [2.074, 5.913, 25.511], [2.061, 3.1, 25.454], [5.573, 9.715, 23.983], [0.262, 8.063, 21.396], [9.069, 0.655, 25.512], [3.822, 0.33, 23.693], [5.578, 8.351, 25.462], [7.209, 2.964, 21.224], [5.387, 0.432, 20.039], [5.572, 4.464, 23.995], [3.243, 8.908, 17.177], [3.943, 3.119, 21.45], [3.886, 4.351, 19.84], [6.683, 2.57, 17.463], [5.564, 0.655, 25.51], [2.877, 3.822, 17.57], [2.045, 3.84, 21.917], [7.317, 1.801, 25.095], [9.139, 9.547, 21.862], [9.068, 9.714, 23.985], [4.175, 6.047, 15.607], [9.076, 5.908, 25.516], [3.827, 3.051, 23.506], [4.362, 9.125, 19.587], [3.825, 5.577, 23.703], [2.59, 2.156, 18.62], [3.436, 6.79, 20.092], [5.611, 1.767, 21.626], [9.512, 4.557, 15.233], [9.06, 3.098, 25.47], [7.315, 3.048, 23.509], [2.071, 9.719, 23.979], [7.395, 6.989, 19.74], [0.319, 5.576, 23.702], [3.934, 8.282, 21.401], [6.569, 1.999, 19.37], [0.271, 2.816, 21.337], [0.382, 9.23, 16.804], [9.185, 4.226, 21.586], [7.72, 5.853, 17.174], [1.962, 5.333, 19.244], [7.233, 4.488, 19.825], [0.317, 8.301, 23.502], [7.325, 7.055, 25.094], [8.972, 5.695, 20.051], [7.327, 8.299, 23.504], [6.77, 1.055, 16.257], [3.767, 2.003, 15.776], [5.17, 6.679, 18.104], [9.406, 0.136, 20.037], [5.011, 10.032, 15.324], [2.002, 4.768, 15.423], [7.009, 5.861, 14.644], [2.934, 6.098, 13.253], [0.568, 3.713, 14.733], [3.772, 7.759, 18.479], [8.989, 7.025, 21.62], [8.898, 10.343, 15.495], [2.223, 10.331, 14.989], [6.258, 6.412, 16.231], [2.876, 4.219, 12.523], [1.774, 0.858, 17.43], [0.307, 2.129, 15.56], [8.254, 4.874, 13.836], [7.394, 9.989, 19.995], [8.82, 1.761, 21.112], [9.111, 4.748, 16.984], [1.661, 8.107, 16.777], [7.045, 10.016, 15.217], [2.071, 9.004, 21.802], [3.63, 0.152, 16.338], [5.618, 4.089, 16.585], [7.187, 3.808, 12.96], [3.863, 3.845, 15.76], [3.973, 3.84, 13.902], [10.102, 5.305, 18.363], [10.411, 0.522, 16.549], [8.441, 3.196, 17.366], [9.5, 0.761, 18.202], [3.474, 1.501, 20.345], [10.278, 8.984, 19.701], [0.561, 0.971, 20.609]]}, "structure_after_r2SCAN": {"cell_angstrom": [10.5, 10.5, 31.0], "elements": "O O O O O O Si Si Si O O O Si O Si Si Si Si O O O O O Si O O O Si O O Si O O O Si O O O Si O O Si O O O O O Si Si O Si O O O O O Si O O Si O Si O Si Si Si O O Si O O O O Hf Hf O Hf Hf O O Hf O O O Hf O O O O O O O Hf O Hf O O O O O Hf Hf O O O Hf Hf Hf O Hf O Hf O O O Hf O Hf O O O O O Hf O O O O O Hf O O Hf O Hf O O O Hf O O Hf Hf O O O O Ta O O O O Al Al O O O Ta Al O O Al O O Al Al Ta O Ta O O Ta O O Ta O O O O O", "tags": "110011000000110100011000011101011011011011000001000010111000010101010111122221121222212121222121212221222112111121121212212111122212111111112212111111111111111111111111111111111111", "positions_angstrom": [[1.104, 6.704, 11.609], [3.424, 4.984, 10.914], [2.245, 6.961, 6.268], [9.739, 0.756, 5.481], [2.706, 2.561, 11.406], [6.512, 10.046, 10.72], [4.377, 3.445, 7.049], [8.325, 4.834, 6.83], [2.793, 5.748, 7.196], [3.972, 4.904, 6.417], [1.731, 2.239, 9.119], [9.006, 8.667, 5.809], [3.952, 1.476, 11.545], [3.586, 7.509, 10.896], [6.05, 4.673, 9.057], [7.604, 0.14, 11.739], [5.438, 9.182, 6.885], [8.047, 7.608, 6.606], [8.058, 1.578, 7.252], [1.357, 3.85, 13.101], [0.869, 10.398, 12.71], [2.16, 9.079, 8.018], [0.265, 2.458, 7.058], [9.608, 6.411, 8.84], [4.755, 3.789, 8.609], [6.831, 3.872, 10.249], [2.64, 8.614, 12.951], [0.069, 0.009, 11.306], [3.973, 8.956, 6.21], [9.597, 5.367, 12.735], [6.451, 1.424, 7.13], [7.741, 1.711, 11.478], [1.827, 7.388, 15.206], [10.213, 9.863, 7.688], [10.479, 5.512, 11.441], [0.619, 4.197, 10.651], [1.187, 9.284, 5.611], [5.547, 6.064, 9.697], [2.779, 6.204, 14.836], [9.506, 5.06, 7.942], [9.405, 6.102, 10.372], [2.531, 7.277, 12.09], [5.422, 9.258, 8.528], [1.712, 4.614, 7.668], [3.032, 2.526, 6.935], [6.487, 8.022, 6.479], [5.645, 2.652, 6.418], [3.95, 6.201, 9.991], [9.346, 2.083, 6.392], [3.34, 6.514, 8.509], [2.411, 8.58, 6.483], [6.914, 4.845, 7.676], [7.15, 10.263, 13.275], [8.411, 7.38, 8.215], [0.688, 9.578, 10.136], [0.147, 1.595, 10.997], [1.237, 2.705, 10.591], [0.404, 7.352, 8.612], [8.251, 6.157, 5.893], [1.647, 2.975, 7.69], [6.047, 0.08, 6.326], [2.318, 10.126, 13.351], [5.942, 1.275, 8.663], [6.779, 3.011, 11.632], [10.173, 9.781, 6.067], [5.484, 10.496, 9.552], [8.738, 3.546, 5.908], [4.108, 0.482, 10.281], [0.667, 8.96, 8.632], [5.265, 2.364, 11.798], [9.06, 9.998, 11.522], [3.505, 0.591, 12.819], [5.889, 7.082, 21.393], [2.34, 4.467, 23.852], [9.337, 4.461, 23.859], [0.588, 0.325, 23.561], [0.593, 7.05, 24.954], [5.865, 5.8, 19.864], [5.769, 9.614, 21.684], [7.591, 5.576, 23.574], [7.613, 8.341, 21.16], [7.591, 0.327, 23.568], [5.842, 5.906, 25.385], [0.572, 3.047, 23.37], [4.089, 1.797, 24.954], [6.878, 8.264, 15.871], [2.338, 0.657, 25.371], [5.859, 4.358, 21.705], [5.837, 3.095, 25.338], [1.383, 3.386, 19.472], [2.348, 8.35, 25.317], [4.107, 8.299, 23.365], [0.584, 1.798, 24.953], [0.91, 6.259, 20.393], [4.098, 7.052, 24.953], [4.601, 0.972, 17.9], [9.344, 8.348, 25.331], [2.362, 6.865, 17.905], [2.344, 5.91, 25.377], [2.331, 3.097, 25.32], [5.843, 9.712, 23.849], [0.521, 8.074, 21.252], [9.34, 0.652, 25.378], [4.092, 0.327, 23.559], [5.848, 8.348, 25.328], [7.456, 2.969, 21.092], [5.61, 0.448, 19.924], [5.843, 4.461, 23.861], [3.389, 8.919, 17.102], [4.207, 3.131, 21.321], [4.175, 4.353, 19.71], [6.794, 2.58, 17.336], [5.834, 0.652, 25.376], [3.022, 3.871, 17.515], [2.317, 3.878, 21.779], [7.587, 1.798, 24.961], [9.403, 9.572, 21.729], [9.339, 9.711, 23.852], [4.27, 6.077, 15.536], [9.346, 5.905, 25.382], [4.097, 3.048, 23.372], [4.598, 9.128, 19.459], [4.095, 5.574, 23.569], [2.78, 2.149, 18.517], [3.676, 6.786, 20.011], [5.865, 1.771, 21.518], [9.61, 4.549, 15.154], [9.33, 3.095, 25.336], [7.585, 3.045, 23.376], [2.341, 9.716, 23.845], [7.646, 7.016, 19.615], [0.589, 5.573, 23.568], [4.189, 8.288, 21.276], [6.751, 2.027, 19.25], [0.508, 2.822, 21.219], [0.513, 9.212, 16.797], [9.436, 4.232, 21.487], [7.832, 5.85, 17.06], [2.263, 5.308, 19.171], [7.484, 4.507, 19.719], [0.587, 8.298, 23.368], [7.595, 7.052, 24.96], [9.224, 5.71, 19.946], [7.597, 8.296, 23.37], [6.929, 1.045, 16.171], [3.798, 2.033, 15.716], [5.36, 6.69, 18.007], [9.643, 0.148, 19.89], [5.125, 10.07, 15.214], [2.101, 4.779, 15.36], [7.11, 5.881, 14.529], [2.996, 6.122, 13.206], [0.67, 3.723, 14.665], [3.97, 7.768, 18.377], [9.243, 7.062, 21.504], [9.058, 10.316, 15.389], [2.254, 10.343, 14.967], [6.38, 6.422, 16.119], [2.954, 4.248, 12.469], [1.918, 0.862, 17.378], [0.448, 2.141, 15.475], [8.35, 4.86, 13.774], [7.641, 10.013, 19.875], [9.069, 1.783, 20.956], [9.219, 4.746, 16.893], [1.799, 8.103, 16.756], [7.195, 10.018, 15.131], [2.33, 9.017, 21.678], [3.754, 0.155, 16.243], [5.734, 4.109, 16.465], [7.292, 3.762, 12.939], [3.966, 3.87, 15.673], [4.077, 3.868, 13.822], [10.226, 5.3, 18.237], [10.589, 0.496, 16.417], [8.544, 3.195, 17.254], [9.684, 0.778, 18.069], [3.712, 1.518, 20.234], [10.53, 9.001, 19.565], [0.804, 0.99, 20.465]]}, "run_times": ["melt and quench of 2 cells with the learned potential PET-MAD, 64 runs (180 atoms): 3,320 to 6,117 s each on 4 vCPUs (AMD EPYC, Intel Xeon).", "r²SCAN relaxation, 128 runs (180 atoms): 128 to 906 s each on 16 vCPUs (AMD EPYC, Intel Xeon).", "HSE06 single point, 4 runs (180 atoms): 454 to 671 s each on 16 vCPUs (AMD EPYC)."]}